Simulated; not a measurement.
{"material": "Im-3m Cr(100) on Imma Zn₂SnO₄(010) [spinel (110)]", "family": "metals on semiconductors and insulators", "design": {"substrate": "Zn2SnO4", "film": "Cr", "fit": 1}, "method": "One abrupt interface between two stoichiometric slabs in vacuum, at 0 K, with the film strained to the substrate. Indices are on the axes of each space group's standard setting. Each crystal was relaxed beforehand in r²SCAN+rVV10 in VASP. The learned potential PET-MAD ranked its faces and endings, and with D3 chose the arrangement, and but for magnetic metals and some other magnets set the film's thinning and inner displacements and each slab's far face, which DFT holds as they are. r²SCAN+rVV10 in our DFT code (PAW, 480 eV, dipole correction) relaxed up to 6 Å on each side of the interface, and the same atoms of each slab alone, for up to three pairs of endings. The values are those of the pair with the highest work of separation less the cost of its two cuts, which is the potential's less what the bare slabs gain in DFT. Band edges are those of the unstrained bulk crystals in HSE06, plus any spin–orbit shift from r²SCAN in VASP, lined up by the atoms' potentials in each slab's middle, and followed to the interface along any field there.", "check_against_measurements": {"summary": "The barriers were compared with published measurements on 249 pairs, whatever face was measured and with a pair's two barriers related by its measured gap, and were 0.45 eV off for electrons and 0.53 for holes (root mean square), with the largest misses on wide gaps. Their differences between two substrates under one metal beat predicting none, though for electrons only narrowly without the gaps of over 5 eV, but those between two metals on one substrate didn't: they were 0.44 eV off against 0.38, though 70% of those measured at 0.2 eV or more had the right sign. The works were compared with those of 62 pairs, mostly from liquid drops on ceramics or glass and then raised by 28% (the median by which the solid metals' calculated surface energies exceed their liquids' measured surface tensions), and were 0.76 J/m² too high on average, most of all on nitrides, SiC and diamond, and their differences were worse than predicting none (1.04 against 0.54 J/m²). The dipole is unchecked. Where two metals' barriers were calculated to differ by 0.65 eV or more, the measured difference was typically a third of that, so a ranking of metals is the calculation's, and may not hold in real contacts. The 25 electron barriers that were calculated at 0.6 eV or less, with 1.5 eV or more for holes, were 0.5 eV too low on average. About a fifth of the library was added after this comparison: most of its magnets, ordered alloys and semimetals, every crystal of over 24 atoms, and those with Pr, Nd or a noble gas. Eleven electron barriers with those metals, seven of them Cr's, were then 0.77 eV off, or 0.43 without Cr on BN, which was 2.2 eV too low. Three more were stopped unfinished.", "properties": {"electron barrier": {"bar": "missed, with an error in a change of substrate of 0.63 eV, against a bar of 0.40 and 1.31 for predicting no change", "least_change_taken_as_resolved": "0.65 eV"}, "hole barrier": {"bar": "missed, with an error in a change of substrate of 0.80 eV, against a bar of 0.40 and 1.71 for predicting no change", "least_change_taken_as_resolved": "0.8 eV"}}, "failed": {"a barrier's change between two metals on one substrate": "an error of 0.44 eV, against a bar of 0.40 and 0.38 for predicting no change", "work of separation": "an error in a change of 1.04 J/m², against a bar of 0.45 and 0.54 for predicting no change"}}, "known_limit": "Against measurements of liquid metals on crystals with a gap, this method's works of separation did worse than predicting no change. They are those of ideal, clean faces, and can be many times the measured ones, above all on diamond, SiC and nitrides. Our DFT code often warns that a k-mesh, which is shifted off Γ, lacks the crystal's symmetry. For 107 bulk crystals with that warning, the HSE06 gaps were within 0.1 eV of VASP's. Its effect on the slabs is untested.", "warnings": ["r²SCAN makes chromium's moments several times too large, and its real order is a spin-density wave, so these values needn't be real chromium's.", "Zn₂SnO₄ is a small ordered cell, which stands for a crystal whose mixed atoms are usually disordered. Its gap and band edges may differ from a random one's by a few tenths of an eV.", "Chromium's calculated lattice constant is 2.3% over the measured one, so the strains aren't real chromium's.", "Nothing tests how far the two crystals would react in time, or whether this interface could be grown. Other faces, endings or oxygen contents can give very different values."], "caution": "Some of these results are doubtful; see the notes after them.", "substrate": {"formula": "Zn2SnO4", "space_group": "Imma", "lattice_lengths_A": [5.984, 6.236, 8.66], "face": "(010)", "cells_in_the_ending": 1, "outer_planes_before_relaxing": "Sn₂O₄, Zn₄O₄ at 1.7 Å", "on_the_relaxed_bare_face": "each element's outermost atom lies at a depth of 0.0 Å for O, 0.2 Å for Sn and 1.5 Å for Zn", "hse06_gap_eV": 2.82, "r2scan_rvv10_gap_without_spin_orbit_coupling_eV": 1.53, "spin_orbit_coupling_included": true, "bare_ionisation_energy_eV": 7.07, "bare_electron_affinity_eV": 4.25}, "film": {"formula": "Cr", "space_group": "Im-3m", "lattice_lengths_A": [2.951, 2.951, 2.951], "face": "(100)", "cells_in_the_ending": 1, "outer_planes_before_relaxing": "Cr, Cr at 1.5 Å, Cr at 3.0 Å", "space_group_note": "The group is that without the spins. The cell was relaxed in a magnetic order of lower symmetry.", "note": "The lattice lengths are the unstrained crystal's, and the bare levels the strained film's.", "bare_work_function_eV": 3.82}, "fit": "6 cells of Cr(100) on 1 of Zn₂SnO₄(010), with [010] along [100], in 51.8 Å² and 160 atoms; the film is strained by +1.4% and −2.2% in the plane and +0.4% along its normal", "values": {"electron_barrier_eV": -0.14, "hole_barrier_eV": 2.96, "work_of_separation_J_per_m2": 3.19, "shortest_distance_across_A": 1.92, "interface_dipole_eV": -0.29}, "standard_errors": {"electron_barrier_eV": 0.2, "hole_barrier_eV": 0.2, "interface_dipole_eV": 0.2}, "definitions": {"electron_barrier_eV": "The substrate's conduction edge less the Fermi level.", "hole_barrier_eV": "The Fermi level less the substrate's valence edge.", "work_of_separation_J_per_m2": "The energy to part the interface into two relaxed slabs, with the film still strained.", "shortest_distance_across_A": "The shortest distance between an atom of the substrate and one of the film.", "interface_dipole_eV": "How far joining raises the film's levels against the substrate's, from where a common vacuum level puts them.", "standard_errors": "Rough allowances for tied endings, a field in a slab, charge in r²SCAN's bands or a semimetal's gap on the k-mesh. They aren't statistical, and leave out the method's own error."}, "search": ["the learned potential PET-MAD, with D3's dispersion, relaxed 32 placings of 2 pairs of endings, and has a work of separation of 4.47 J/m² for this one", "Zn₂SnO₄ ends, before relaxing and in one cell of its face, in Sn₂O₄, Zn₄O₄ at 1.7 Å", "Cr ends, before relaxing and in one cell of its face, in Cr, Cr at 1.5 Å, Cr at 3.0 Å", "Zn₂SnO₄'s indices are on its ordered cell's axes, and its (010) is the (110) face of its parent spinel", "the potential has no spin, and was given V in place of Cr", "in the search, magnetic Cr kept its bulk's structure throughout"], "other_endings": [], "bonding": "shortest distance across 1.92 Å (Cr–O, the film's atom first); contacts within 1.17 times their covalent radii and 0.7 Å of both atoms' shortest: Cr–O 21.2 per nm² at 1.92–2.38 Å, Cr–Sn 3.9 per nm² at 2.85–2.86 Å", "magnetism": ["bulk Cr is antiferromagnetic, with 2.7 µB on Cr, which came lowest from 3 collinear starts in VASP's r²SCAN before it was relaxed, by 293 meV for each magnetic atom; longer and non-collinear orders weren't tried, and the real crystal's may differ", "in our DFT code's spheres, which differ from VASP's, its magnetic atoms nearest the interface have 2.3 to 2.8 µB on Cr, against 3.3 µB on Cr at the bare face; inside the slab they have 2.5 µB on Cr", "Cr's cells are counted as magnetic ones, and its slab's moments needn't cancel", "with spins started as in the bulk, the joined cell has −3.1 µB, and its parts 0.0"], "moments_of_the_structures_atoms_bohr_magnetons": [0.0, 0.0, 0.0, 0.0, 0.0, 0.0, 0.0, 0.0, 0.0, 0.0, 0.0, 0.0, 0.0, 0.0, 0.0, 0.0, 0.0, 0.0, 0.0, 0.0, 0.0, 0.0, 0.0, 0.0, 0.0, 0.0, 0.0, 0.0, 0.0, 0.0, 0.0, 0.0, 0.0, 0.0, 0.0, 0.0, 0.0, 0.0, 0.0, 0.0, 0.0, 0.0, 0.0, 0.0, 0.0, 0.0, 0.0, 0.0, 0.0, 0.0, 0.0, 0.0, 0.0, 0.0, 0.0, 0.0, 0.0, 0.0, 0.0, 0.0, 0.0, 0.0, 0.0, 0.0, 0.0, 0.0, 0.0, 0.0, 0.0, 0.0, 0.0, 0.0, 0.0, 0.0, 0.0, 0.0, 0.0, 0.0, 0.0, 0.0, 0.0, 0.0, 0.0, 0.0, 0.0, 0.0, 0.0, 0.0, 0.0, 0.0, 0.0, 0.0, 0.0, 0.0, 0.0, 0.0, 0.0, 0.0, 0.0, 0.0, 0.0, -0.0, -0.0, 0.02, -0.0, 0.02, -0.0, -0.0, -0.0, -0.01, -0.02, 0.01, -3.26, 2.65, -2.45, 2.5, -2.45, 2.47, -2.02, 2.83, -3.27, 2.65, -2.47, 2.48, -2.48, 2.4, -2.58, 2.27, -3.29, 2.65, -2.49, 2.49, -2.5, 2.44, -2.75, 2.45, -3.27, 2.65, -2.47, 2.5, -2.51, 2.48, -2.72, 2.84, -3.27, 2.65, -2.47, 2.48, -2.49, 2.4, -2.63, 2.27, -3.27, 2.65, -2.47, 2.49, -2.5, 2.44, -2.64, 2.45], "structure": {"cell_A": [[5.984, 0.0, 0.0], [0.0, 8.66, 0.0], [0.0, 0.0, 50.4]], "symbols": "Zn Zn Zn Zn O O O O O O Sn Sn O O Zn Zn Zn Zn O O O O O O Sn Sn O O Zn Zn Zn Zn O O O O O O Sn Sn O O Zn Zn Zn Zn O O O O O O Sn Sn O O Zn Zn Zn Zn O O O O O O Sn Sn O O Zn Zn Zn Zn O O O O O O Sn Sn O O Zn Zn Zn Zn O O O O O O Sn Sn O O Zn Zn Zn Zn O O O O O O Sn Sn O O Cr Cr Cr Cr Cr Cr Cr Cr Cr Cr Cr Cr Cr Cr Cr Cr Cr Cr Cr Cr Cr Cr Cr Cr Cr Cr Cr Cr Cr Cr Cr Cr Cr Cr Cr Cr Cr Cr Cr Cr Cr Cr Cr Cr Cr Cr Cr Cr", "substrate_atoms": 112, "positions_from_the_learned_potential_A": [[1.5, 6.5, 7.75], [4.49, 6.49, 7.75], [0.0, 3.57, 7.94], [2.99, 0.75, 7.94], [1.45, 8.42, 7.51], [1.54, 4.57, 7.52], [4.53, 8.42, 7.51], [4.45, 4.57, 7.51], [2.99, 6.36, 9.06], [0.0, 6.63, 9.06], [2.99, 4.29, 8.91], [0.0, 0.03, 8.9], [2.99, 2.26, 9.09], [5.98, 2.07, 9.09], [4.49, 2.16, 10.61], [1.5, 2.16, 10.61], [2.99, 7.51, 10.64], [0.0, 5.48, 10.64], [4.38, 4.27, 10.55], [4.59, 0.06, 10.55], [1.6, 4.27, 10.55], [1.39, 0.06, 10.55], [5.98, 2.04, 12.03], [2.99, 2.29, 12.03], [0.0, 0.0, 12.11], [2.99, 4.33, 12.11], [0.0, 6.62, 12.22], [2.99, 6.37, 12.22], [1.5, 6.49, 13.67], [4.49, 6.49, 13.67], [0.0, 3.11, 13.67], [2.99, 1.22, 13.67], [1.4, 8.65, 13.67], [1.59, 4.34, 13.67], [4.59, 8.65, 13.67], [4.39, 4.34, 13.67], [2.99, 6.37, 15.12], [5.98, 6.62, 15.12], [2.99, 4.33, 15.23], [5.98, 0.0, 15.23], [2.99, 2.29, 15.33], [5.98, 2.04, 15.33], [4.49, 2.16, 16.79], [1.5, 2.16, 16.79], [2.99, 7.44, 16.79], [0.0, 5.55, 16.79], [4.39, 4.32, 16.79], [4.59, 0.01, 16.79], [1.59, 4.32, 16.79], [1.4, 0.01, 16.79], [0.0, 2.04, 18.24], [2.99, 2.29, 18.24], [0.0, 0.0, 18.35], [2.99, 4.33, 18.35], [5.98, 6.62, 18.45], [2.99, 6.37, 18.45], [1.5, 6.49, 19.91], [4.49, 6.49, 19.91], [5.98, 3.11, 19.91], [2.99, 1.22, 19.91], [1.4, 8.65, 19.91], [1.59, 4.34, 19.91], [4.59, 8.65, 19.91], [4.39, 4.34, 19.91], [2.99, 6.37, 21.36], [5.98, 6.62, 21.36], [2.99, 4.33, 21.46], [0.0, 0.0, 21.46], [2.99, 2.29, 21.57], [0.0, 2.04, 21.57], [4.49, 2.16, 23.02], [1.5, 2.16, 23.02], [2.99, 7.44, 23.02], [0.0, 5.55, 23.02], [4.39, 4.32, 23.02], [4.59, 0.01, 23.02], [1.59, 4.32, 23.02], [1.4, 0.01, 23.02], [0.0, 2.04, 24.48], [2.99, 2.29, 24.48], [0.0, 0.0, 24.58], [2.99, 4.33, 24.58], [0.0, 6.62, 24.69], [2.99, 6.37, 24.69], [1.5, 6.5, 26.11], [4.49, 6.5, 26.11], [0.0, 3.08, 26.14], [2.99, 1.24, 26.12], [1.4, 0.02, 26.16], [1.59, 4.31, 26.15], [4.58, 0.02, 26.16], [4.39, 4.31, 26.14], [2.99, 6.36, 27.59], [5.98, 6.63, 27.54], [2.99, 4.3, 27.66], [5.98, 0.01, 27.69], [2.99, 2.25, 27.91], [5.98, 2.06, 27.9], [4.49, 2.11, 29.28], [1.49, 2.11, 29.27], [2.99, 7.55, 29.13], [5.98, 5.56, 29.2], [4.41, 4.32, 29.2], [4.61, 0.01, 29.26], [1.57, 4.32, 29.19], [1.37, 0.01, 29.26], [1.5, 2.05, 31.27], [4.48, 2.05, 31.27], [5.98, 7.78, 30.74], [2.99, 4.63, 30.71], [5.98, 4.8, 32.06], [2.99, 6.63, 30.97], [5.97, 4.97, 42.89], [4.48, 6.41, 41.4], [5.97, 4.97, 39.92], [4.48, 6.41, 38.44], [5.97, 4.97, 36.96], [4.48, 6.41, 35.48], [5.97, 4.97, 34.0], [4.48, 6.41, 32.51], [5.97, 2.08, 42.89], [4.48, 3.52, 41.4], [5.97, 2.08, 39.92], [4.48, 3.52, 38.44], [5.97, 2.08, 36.96], [4.48, 3.52, 35.48], [5.97, 2.08, 34.0], [4.48, 3.52, 32.51], [5.97, 7.85, 42.89], [4.48, 0.64, 41.4], [5.97, 7.85, 39.92], [4.48, 0.64, 38.44], [5.97, 7.85, 36.96], [4.48, 0.64, 35.48], [5.97, 7.85, 34.0], [4.48, 0.64, 32.51], [2.98, 4.97, 42.89], [1.48, 6.41, 41.4], [2.98, 4.97, 39.92], [1.48, 6.41, 38.44], [2.98, 4.97, 36.96], [1.48, 6.41, 35.48], [2.98, 4.97, 34.0], [1.48, 6.41, 32.51], [2.98, 2.08, 42.89], [1.48, 3.52, 41.4], [2.98, 2.08, 39.92], [1.48, 3.52, 38.44], [2.98, 2.08, 36.96], [1.48, 3.52, 35.48], [2.98, 2.08, 34.0], [1.48, 3.52, 32.51], [2.98, 7.85, 42.89], [1.48, 0.64, 41.4], [2.98, 7.85, 39.92], [1.48, 0.64, 38.44], [2.98, 7.85, 36.96], [1.48, 0.64, 35.48], [2.98, 7.85, 34.0], [1.48, 0.64, 32.51]], "relaxed_positions_A": [[1.5, 6.5, 7.75], [4.49, 6.49, 7.75], [0.0, 3.57, 7.94], [2.99, 0.75, 7.94], [1.45, 8.42, 7.51], [1.54, 4.57, 7.52], [4.53, 8.42, 7.51], [4.45, 4.57, 7.51], [2.99, 6.36, 9.06], [0.0, 6.63, 9.06], [2.99, 4.29, 8.91], [0.0, 0.03, 8.9], [2.99, 2.26, 9.09], [5.98, 2.07, 9.09], [4.49, 2.16, 10.61], [1.5, 2.16, 10.61], [2.99, 7.51, 10.64], [0.0, 5.48, 10.64], [4.38, 4.27, 10.55], [4.59, 0.06, 10.55], [1.6, 4.27, 10.55], [1.39, 0.06, 10.55], [5.98, 2.04, 12.03], [2.99, 2.29, 12.03], [0.0, 0.0, 12.11], [2.99, 4.33, 12.11], [0.0, 6.62, 12.22], [2.99, 6.37, 12.22], [1.5, 6.49, 13.67], [4.49, 6.49, 13.67], [0.0, 3.11, 13.67], [2.99, 1.22, 13.67], [1.4, 8.65, 13.67], [1.59, 4.34, 13.67], [4.59, 8.65, 13.67], [4.39, 4.34, 13.67], [2.99, 6.37, 15.12], [5.98, 6.62, 15.12], [2.99, 4.33, 15.23], [5.98, 0.0, 15.23], [2.99, 2.29, 15.33], [5.98, 2.04, 15.33], [4.49, 2.16, 16.79], [1.5, 2.16, 16.79], [2.99, 7.44, 16.79], [0.0, 5.55, 16.79], [4.39, 4.32, 16.79], [4.59, 0.01, 16.79], [1.59, 4.32, 16.79], [1.4, 0.01, 16.79], [0.0, 2.04, 18.24], [2.99, 2.29, 18.24], [0.0, 0.0, 18.35], [2.99, 4.33, 18.35], [5.98, 6.62, 18.45], [2.99, 6.37, 18.45], [1.5, 6.49, 19.91], [4.49, 6.49, 19.91], [5.98, 3.11, 19.91], [2.99, 1.22, 19.91], [1.4, 8.65, 19.91], [1.59, 4.34, 19.91], [4.59, 8.65, 19.91], [4.39, 4.34, 19.91], [2.99, 6.37, 21.36], [5.98, 6.62, 21.36], [2.99, 4.33, 21.46], [0.0, 0.0, 21.46], [2.99, 2.29, 21.57], [0.0, 2.04, 21.57], [4.49, 2.16, 23.02], [1.5, 2.16, 23.02], [2.99, 7.44, 23.02], [0.0, 5.55, 23.02], [4.39, 4.32, 23.02], [4.59, 0.01, 23.02], [1.59, 4.32, 23.02], [1.4, 0.01, 23.02], [0.0, 2.04, 24.48], [2.99, 2.29, 24.48], [0.0, 0.0, 24.58], [2.99, 4.33, 24.58], [0.0, 6.62, 24.69], [2.99, 6.37, 24.69], [1.5, 6.49, 26.13], [4.49, 6.5, 26.13], [-0.0, 3.1, 26.15], [2.99, 1.23, 26.15], [1.4, 0.02, 26.14], [1.6, 4.3, 26.14], [4.59, 0.02, 26.14], [4.39, 4.3, 26.14], [2.99, 6.36, 27.57], [5.98, 6.62, 27.52], [2.99, 4.31, 27.68], [5.98, 0.0, 27.69], [2.99, 2.26, 27.9], [5.98, 2.06, 27.88], [4.51, 2.11, 29.29], [1.48, 2.11, 29.28], [2.99, 7.51, 29.17], [5.98, 5.58, 29.24], [4.39, 4.34, 29.22], [4.61, 0.0, 29.23], [1.6, 4.34, 29.22], [1.38, 0.0, 29.23], [1.46, 2.14, 31.2], [4.5, 2.14, 31.2], [5.99, 7.84, 30.72], [2.99, 4.53, 30.78], [5.98, 4.76, 32.29], [2.99, 6.57, 30.96], [5.98, 5.02, 43.09], [4.48, 6.46, 41.61], [5.98, 5.02, 40.12], [4.48, 6.46, 38.64], [5.98, 5.02, 37.16], [4.49, 6.47, 35.65], [5.98, 5.01, 34.23], [4.37, 6.47, 32.64], [5.98, 2.13, 43.09], [4.48, 3.57, 41.61], [5.98, 2.13, 40.12], [4.48, 3.57, 38.64], [5.98, 2.13, 37.18], [4.49, 3.58, 35.69], [5.98, 2.11, 34.29], [4.53, 3.44, 32.64], [5.98, 7.9, 43.09], [4.48, 0.69, 41.61], [5.98, 7.9, 40.12], [4.48, 0.69, 38.64], [5.98, 7.9, 37.15], [4.48, 0.67, 35.69], [5.98, 7.91, 34.12], [4.47, 0.84, 32.62], [2.98, 5.02, 43.09], [1.49, 6.46, 41.61], [2.98, 5.02, 40.12], [1.49, 6.46, 38.64], [2.98, 5.02, 37.16], [1.48, 6.47, 35.65], [2.98, 5.0, 34.21], [1.6, 6.47, 32.64], [2.98, 2.13, 43.09], [1.49, 3.57, 41.61], [2.98, 2.13, 40.12], [1.49, 3.57, 38.64], [2.98, 2.13, 37.18], [1.48, 3.58, 35.69], [2.98, 2.13, 34.28], [1.44, 3.44, 32.64], [2.98, 7.9, 43.09], [1.49, 0.69, 41.61], [2.98, 7.9, 40.12], [1.49, 0.69, 38.64], [2.98, 7.9, 37.16], [1.49, 0.67, 35.69], [2.98, 7.94, 34.17], [1.5, 0.84, 32.62]], "largest_force_eV_per_A": 0.049}, "notes_on_the_results": {"warnings": ["The Fermi level has reached r²SCAN's own conduction band, whose carriers hold it back, so the barriers are less sure. The edges are read just behind the relaxed atoms.", "A negative barrier's size isn't reliable, since the edges were corrected after the charge had settled, and the k-mesh misses the band's extremum. It means that there is little or no barrier, and that the other is about the gap.", "The joined cell has rearranged, moving an atom of O in Zn₂SnO₄ by 2.3 Å, and another search could end elsewhere.", "The crystals have begun to react or mix, and the values include that. These atoms have lost at least half of their shortest bonds to their own crystal, and are bonded to the other: 1 O of Zn₂SnO₄ (from Sn to Cr), 2 O of Zn₂SnO₄ (from Zn to Cr) and 1 Sn of Zn₂SnO₄ (from O to Cr)."]}, "run_times": ["structure search with the learned potential PET-MAD and D3 (160 atoms): 615 s on 16 vCPUs (AMD EPYC).", "r²SCAN+rVV10 potentials and edges of a bulk crystal in our DFT code (14 atoms): 10 s on 16 vCPUs (AMD EPYC).", "HSE06 band edges of a bulk crystal in our DFT code (14 atoms): 15 s on 16 vCPUs (AMD EPYC).", "r²SCAN+rVV10 relaxation of a slab in our DFT code, 3 runs (48 to 160 atoms): 18 to 2,320 s each on 16 vCPUs (AMD EPYC).", "r²SCAN+rVV10 single point of a slab in our DFT code (160 atoms): 452 s on 60 vCPUs (AMD EPYC).", "r²SCAN+rVV10 single point of a slab in our DFT code, 2 runs (48 to 112 atoms): 14 to 138 s each on 16 vCPUs (AMD EPYC)."]}